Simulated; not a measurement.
{"formula": "PdSnSb", "space_group": "F-43m", "property": "orbital make-up of the electronic states", "method": {"name": "r²SCAN, with Löwdin's projections of the states", "program": "our DFT code", "known_error": "In our tests on 61 crystals, our DFT code and VASP agreed within 0.05 eV on a centre and 1 point on a share nine times in ten, but another choice of orbitals often changes a share by 10 to 60% of itself, and typically moves a centre by 0.1 eV, or by 0.3 for an early metal's d and 0.7 for a metal's p."}, "notes": ["Our DFT code projects the states on free atoms' orbitals, made orthogonal by Löwdin's method, and our own script averages over energy, so counts and shares are approximate.", "A shell's centre is the mean energy of the middle 80% of its filled states, over all its element's atoms, and its marks are the means around their 10% and 90% points. Its count includes its share of the bonds, so a formally empty shell has one too.", "Energies are from the Fermi level, and states are counted down to −12 eV, or −17 for Sn 5s, Sn 5p, Sb 5s and Sb 5p. A shell may have gaps between its marks, so its centre is a mean and needn't be a level. Weight in a distant band can pull a mark far out, and the centre too.", "Densities of states are of both spins, and are converged to about 5%, except beside narrow peaks and in dips. Those at the Fermi level are averaged over about 0.1 eV, so beside a steep edge they take in its tail.", "The rest of the states lies in shells that aren't named, such as most elements' outer s, or in no orbital, as between the atoms. Most metals' empty p shells aren't projected on, so their neighbours' counts and shares take in part of that weight.", "These states are calculated without spin–orbit coupling, which would split Sb 5p and Sn 5p."], "values": {"filled_shells": {"Pd 4d": {"electrons_per_atom": 9.3, "centre_eV": -3.63, "lower_mark_eV": -5.2, "upper_mark_eV": -2.1}, "Sn 5s": {"electrons_per_atom": 1.6, "centre_eV": -6.95, "lower_mark_eV": -9.9, "upper_mark_eV": -1.3}, "Sn 5p": {"electrons_per_atom": 2.4, "centre_eV": -3.61, "lower_mark_eV": -8.5, "upper_mark_eV": -0.7}, "Sb 5s": {"electrons_per_atom": 1.7, "centre_eV": -9.36, "lower_mark_eV": -11.2, "upper_mark_eV": -2.4}, "Sb 5p": {"electrons_per_atom": 3.2, "centre_eV": -3.56, "lower_mark_eV": -7.1, "upper_mark_eV": -0.7}}, "states_at_the_fermi_level_per_eV_per_atom": 0.56, "mean_states_per_eV_per_atom_in_ranges_from_the_fermi_level": {"−1.5 to 0 eV": 0.46, "−0.3 to 0 eV": 0.57, "0 to 0.3 eV": 0.58, "0 to 1.5 eV": 0.34}, "shares_at_the_fermi_level_percent": {"Sb 5p": 34, "Sn 5p": 25, "Pd 4d": 17, "Sn 5s": 12, "Sb 5s": 8, "the rest": 4}, "states_at_the_fermi_level_per_eV_per_atom_of_its_element": {"Pd 4d": 0.28, "Sn 5s": 0.21, "Sn 5p": 0.42, "Sb 5s": 0.13, "Sb 5p": 0.58}}, "structure": {"cell": {"a": 6.549}, "sites": [["Pd", "4a", 0, 0, 0], ["Sn", "4c", 0.25, 0.25, 0.25], ["Sb", "4d", 0.75, 0.75, 0.75]], "relaxed_in": "r²SCAN", "starting_structure": "a calculated one from the Alexandria database"}, "ground_state": {"method": "r²SCAN", "program": "our DFT code", "energy_above_hull_meV_per_atom": 82, "magnetic_order": "none"}, "notes_on_the_results": {"notes": ["Within 1.5 eV of the Fermi level the density of states, per eV and atom and averaged over about 0.1 eV, is highest (0.59) at +0.15 eV. Within 1.5 eV of the Fermi level it is lowest (0.14) at +0.85 eV.", "The remaining notes are on the crystal's structure and ground state.", "The crystal lies 82 meV per atom above another structure of this formula, one built by analogy with a form of PtSnSb, in space group P2_1/c."]}, "run_times": {"this_property": ["Our DFT code, r²SCAN single point with density of states (3 atoms, 9×9×9 k-mesh, 17×17×17 k-mesh for the density of states): 11 s on 4 vCPUs (AMD EPYC)."]}}